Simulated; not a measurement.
{"formula": "V7O13", "space_group": "P-1", "property": "vacancy", "of": {"defect": "O vacancy", "charge": 0}, "method": {"name": "r²SCAN+U (U = 1 eV on V) supercell, relaxed in a fixed cell", "program": "dft", "known_error": ""}, "notes": ["An element's sites are numbered in the order in which the structure lists them.", "The remaining notes are on the crystal's structure and ground state.", "r²SCAN+U can choose the wrong magnetic order, or give one to a crystal that really has none."], "caution": "The crystal's structure or ground state is in some doubt; see the notes after the results.", "structure": {"cell": {"a": 5.463, "b": 6.952, "c": 11.217, "alpha": 83.02, "beta": 90.13, "gamma": 72.36}, "sites": [["V", "1a", 0, 0, 0], ["V", "1c", 0, 0.5, 0], ["V", "2i", 0.207, 0.2818, 0.5602], ["V", "2i", 0.2165, 0.7816, 0.5532], ["V", "2i", 0.2013, 0.9949, 0.2946], ["V", "2i", 0.1967, 0.4869, 0.2854], ["V", "2i", 0.4102, 0.2532, 0.8591], ["V", "2i", 0.3901, 0.7603, 0.8522], ["O", "2i", 0.032, 0.4238, 0.8309], ["O", "2i", 0.0531, 0.5674, 0.5925], ["O", "2i", 0.1134, 0.7319, 0.9478], ["O", "2i", 0.1258, 0.7365, 0.3779], ["O", "2i", 0.1599, 0.8551, 0.7085], ["O", "2i", 0.1943, 0.0546, 0.4749], ["O", "2i", 0.2383, 0.9084, 0.137], ["O", "2i", 0.2859, 0.0313, 0.8968], ["O", "2i", 0.3257, 0.2152, 0.2508], ["O", "2i", 0.3642, 0.3299, 0.0141], ["O", "2i", 0.4213, 0.1881, 0.6794], ["O", "2i", 0.4575, 0.3376, 0.4449], ["O", "2i", 0.5075, 0.4871, 0.796]], "relaxed_in": "r²SCAN+U (U = 1 eV on V)", "starting_structure": "a calculated one from the Materials Project"}, "values": {"formation_energy_with_its_atom_put_in_its_element_eV": null, "element_as": null, "change_of_net_moment_muB": null}, "ground_state": {"method": "r²SCAN+U", "program": "dft", "energy_above_hull_meV_per_atom": 4, "magnetic_order": "ferromagnetic"}, "notes_on_the_results": {"notes": ["Its energy isn't settled. The relaxation of one of its forms didn't finish, and that may lie lower than the rest. It changes the moments of atoms over 5.0 Å away by up to 0.6 μB, so the supercell has left the crystal's magnetic state. In a supercell of 120 atoms that repeats every 10.1 Å, the calculation gave 3.36 eV for the vacancy on O10, against O₂'s fitted energy. The vacancy is set against the supercell relaxed without it, which lies 0.15 eV under the undistorted crystal. The cell's net moment changed by +2.00 μB. A lone vacancy's energy in this crystal may be very different, so nothing here counts as a value. A learned potential (PET-OMat) finds the crystal itself ready to distort, as DFT does, so DFT started from the undistorted crystal. Other minima weren't looked for, and one may be lower.", "The remaining notes are on the crystal's structure and ground state.", "The crystal comes out as a metal with its U, which suits insulators: a U favours moments, and an order of charges or orbitals that would open a gap can be missed."]}, "run_times": {"this_property": ["Choice of a supercell: 1 s on 16 vCPUs (Intel Xeon).", "The learned potential PET-OMat, relaxations of a supercell with a vacancy (119 atoms, 13 defect positions): 2.1 min on 16 vCPUs (Intel Xeon).", "r²SCAN+U relaxation in a fixed cell, 12 runs (12 k-points, spin-polarised): from 13 min (119 atoms, 11 steps) to 40 min (119 atoms, 37 steps) on 16 vCPUs (AMD EPYC), summing to 5.4 h.", "r²SCAN+U relaxation in a fixed cell, unfinished, 2 runs (119 atoms, 12 k-points, spin-polarised): 5.0 h each on 16 vCPUs (AMD EPYC).", "r²SCAN+U single point (40 atoms, 432 k-points, spin-polarised): 3.0 min on 16 vCPUs (AMD EPYC).", "r²SCAN+U single point (40 atoms, 36 k-points, spin-polarised): 1.9 min on 4 vCPUs (AMD EPYC 9R45).", "r²SCAN+U single point, 3 runs (144 k-points, spin-polarised): from 25 min (119 atoms) to 63 min (120 atoms) on 32 vCPUs (Intel Xeon), summing to 2.2 h.", "Together these used 317 vCPU-hours.", "Its runs, timed or not, include those on the perfect crystal, but not any shared ones behind its element's energy."]}}